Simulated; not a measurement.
{"formula": "CoIr5Ga4", "space_group": "P4/mmm", "property": "plasma frequency and Fermi velocity", "method": {"name": "r²SCAN", "program": "The DFT code and BoltzTraP2 26.3.1", "known_error": "In our tests on 28 metals, its plasma frequencies missed the measured ones by 13% in the median and were mostly too high, most of all in the magnets Fe and FeSn, at 1.7 and 2.6 times the measured."}, "notes": ["BoltzTraP2 interpolated the bands from 6446 irreducible k-points. The sums over the Fermi surface are at 300 K, without spin–orbit coupling. The plasma frequency is Drude's, unscreened. All electrons are taken to have one mean free path λ, which isn't calculated. Correlations that make electrons heavier are left out.", "These are the figures of the magnetic order that is given, and can change much with that order.", "The remaining notes are on the crystal's structure and ground state.", "r²SCAN puts the magnetic metals Cr, Fe and Co too low in energy beside many of their compounds, so one that has been made can seem unstable, most of all where that element is among its competing phases.", "r²SCAN can give a metal moments that are too large, or that the real one lacks, and can choose the wrong order."], "caution": "The crystal's structure or ground state is in some doubt; see the notes after the results.", "values": {"plasma_frequency_eV": 3.97, "rms_fermi_velocity_1e5_m_per_s": 5.4, "resistivity_times_mean_free_path_1e-16_ohm_m2": 20.8, "lowest_plasma_frequency_eV": 3.35, "highest_plasma_frequency_eV": 4.25, "resistivity_times_mean_free_path_along_best_axis_1e-16_ohm_m2": 17.6, "resistivity_times_mean_free_path_along_worst_axis_1e-16_ohm_m2": 32.6, "spin_polarisation_of_current_percent": 38}, "structure": {"cell": {"a": 3.018, "c": 15.014}, "sites": [["Co", "1a", 0, 0, 0], ["Ir", "1d", 0.5, 0.5, 0.5], ["Ir", "2h", 0.5, 0.5, 0.0996], ["Ir", "2h", 0.5, 0.5, 0.2997], ["Ga", "2g", 0, 0, 0.1943], ["Ga", "2g", 0, 0, 0.3984]], "relaxed_in": "r²SCAN", "starting_structure": "a calculated one from the Alexandria database"}, "ground_state": {"method": "r²SCAN", "program": "dft", "energy_above_hull_meV_per_atom": 26, "magnetic_order": "ferromagnetic", "kind_of_order_is_decided_in_this_method": false}, "notes_on_the_results": {"notes": ["The plasma frequency is 4.25 eV in the ab plane and 3.35 along c, with a root mean square of 3.97.", "The resistivity times λ is 17.6 × 10⁻¹⁶ Ω m² in the ab plane and 32.6 along c, with a harmonic mean of 20.8.", "The mean plasma frequency is 3.30 eV for the majority spin and 2.22 eV for the minority spin, which add in squares. In these sums the two spins have 0.10 and 0.18 states per eV and atom, with root-mean-square velocities of 7.61 and 3.73 × 10⁵ m/s. With one relaxation time, the current's spin polarisation is 38%, in favour of the majority spin.", "The remaining notes are on the crystal's structure and ground state.", "The magnetic order is undecided, since the states that were compared may fill their orbitals differently."]}, "run_times": {"this_property": ["r²SCAN single point with band energies, 26 runs (10 atoms, 676 k-points, spin-polarised): from 18 s (bands at 70 k-points) to 50 s (bands at 586 k-points) on 16 vCPUs (AMD EPYC), summing to 14 min.", "BoltzTraP2, band interpolation and Boltzmann transport, 5 runs (10 atoms): from 21 s (23 bands, 156 irreducible k-points) to 80 s (23 bands, 2,480 irreducible k-points) on 4 vCPUs (AMD EPYC), summing to 3.1 min.", "BoltzTraP2, band interpolation and Boltzmann transport (10 atoms, 23 bands, 6,446 irreducible k-points): 4.4 min on 32 vCPUs (AMD EPYC).", "Together these used 6.3 vCPU-hours."]}}